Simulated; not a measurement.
{"formula": "Zn3Se2S", "space_group": "Cc", "property": "point defect", "of": {"defect": "S vacancy"}, "method": {"name": "r²SCAN supercell at one k-point, searched from several starting structures in PBEsol, corrected for its size, and set against HSE06's band edges", "program": "VASP 6.6.1, with our DFT code for the band edges and the permittivity, and pydefect 0.10.1 for the correction", "known_error": "Seven anion vacancies' levels were 0.6 eV from measured ones on average; formation energies were 0.5 eV off for Schottky and Frenkel pairs, nearly all in halides, and a like calculation of neutral oxygen vacancies was 0.8 eV off."}, "notes": ["The remaining notes are on the crystal's structure and ground state.", "The gap in r²SCAN is typically 20 to 30% too narrow, by our tests."], "caution": "Some of these results are doubtful; see the notes after them.", "structure": {"cell": {"a": 6.825, "b": 11.823, "c": 6.822, "beta": 109.44}, "sites": [["Zn", "4a", 0, 0.0775, 0], ["Zn", "4a", 0.0034, 0.2432, 0.513], ["Zn", "4a", 0.0186, 0.4165, 0.0135], ["Se", "4a", 0.3817, 0.084, 0.1335], ["Se", "4a", 0.3826, 0.2521, 0.6334], ["S", "4a", 0.3823, 0.4187, 0.1342]], "relaxed_in": "r²SCAN", "starting_structure": "a calculated one from the Alexandria database"}, "values": {"host_band_gap_eV": 2.67, "stable_charges": [2, 0, -2], "transition_levels": [{"charges": "+2/0", "above_valence_band_eV": 1.37, "below_conduction_band_eV": 1.3}, {"charges": "0/-2", "above_valence_band_eV": 2.39, "below_conduction_band_eV": 0.29}], "formation_energy_with_fermi_level_at_valence_band_top_eV": {"+2": -0.59, "+1": 1.24, "0": 2.15, "-1": 4.65, "-2": 6.92}, "formation_energy_with_fermi_level_in_mid_gap_eV": 2.08, "growth_for_these_energies": {"favours_the_defect": "most", "chemical_potentials_from_elements_at_0_K_eV": {"S": -1.96}, "in_equilibrium_with": ["the phases into which the crystal would decompose, in its place", "elemental Zn", "solid ZnS from the Materials Project"]}, "opposite_growth": {"chemical_potentials_from_elements_at_0_K_eV": {"S": -0.26}, "in_equilibrium_with": ["the phases into which the crystal would decompose, in its place", "elemental Se", "solid ZnS from the Materials Project", "solid ZnSe from the Materials Project"], "adds_to_formation_energy_eV": 1.7}, "capture_of_a_carrier": {"charge_before": 1, "captures": "electron", "zero_phonon_line_eV": 1.76, "relaxation_energy_eV": 1.24, "mean_phonon_energy_meV": 12, "huang_rhys_factor": 108.2, "classical_barrier_to_nonradiative_capture_eV": 0.05, "emission_peak_if_radiative_eV": null, "emission_width_at_300_K_eV": null}}, "ground_state": {"method": "r²SCAN", "program": "our DFT code", "energy_above_hull_meV_per_atom": 5, "magnetic_order": "none"}, "notes_on_the_results": {"notes": ["Charges from +2 to −4 were calculated, in a supercell of 48 atoms whose images lie 10.4 Å apart. There, at one mean-value k-point, away from Γ, VASP relaxed 19 defect structures with PBEsol, and then, with r²SCAN, the best at each charge that the defect held. A relaxation stops, often at its first step in the second functional, once it is predicted to gain under 4 meV more in the first or 8 meV in the second, and that gain is counted. One that runs out of steps may have up to 50 meV left. The size correction (after Kumagai and Oba) uses a static permittivity of 9.2.", "Aligned by the mean electrostatic potential, HSE06's valence-band top lies 0.36 eV below r²SCAN's, and its conduction-band bottom 0.21 eV above r²SCAN's, whose gap is 2.10 eV with the supercell's settings. Unless it is said below, a deep level stays put while those edges move, so its depth changes by that edge's shift.", "The level (+2/0) takes more than one electron at once (negative U), and there the charge +1 lies 0.45 eV higher. The level (0/−2) takes more than one electron at once (negative U), and there the charge −1 lies 0.11 eV higher.", "At a charge of +2, its 4 nearest Zn (at first 2.35 Å away) move about 0.65 Å outwards. At a charge of 0, its 4 nearest Zn (at first 2.35 Å away) move by up to 0.6 Å outwards and 0.5 Å inwards. At a charge of −2, its 4 nearest Zn (at first 2.35 Å away) move by 0.4 to 0.6 Å inwards.", "These energies put the crystal 5 meV per atom above its competing phases of other formulas, which is within the functional's error, so it is taken as level with them, which narrows the chemical potentials' range or fixes them.", "At a charge of +1 the defect can capture an electron from the conduction-band bottom, which frees 1.76 eV. The atoms then move, by 10.3 amu^½ Å in mass-weighted distance, and give 1.24 eV to phonons, so the emission peaks at 0.51 eV. Of that relaxation, 0.10 eV is the correction for the cell's size, mostly for the ions' polarisation beyond it. The motion and its forces are only those within the cell. By the forces that set off that motion, the phonons' mean energy is 12 meV, and so the Huang–Rhys factor is 108. That makes the band 0.28 eV wide at half its height in the cold, and 0.60 eV at 300 K. The two states' parabolas cross 0.05 eV up, which is the classical barrier to capture without light. Any error in HSE06's gap passes into these energies. This capture is at the level (+1/0), 0.92 eV above the valence-band top and 1.76 eV below the conduction-band bottom. That isn't among the levels above, since the state at a charge of +1 misses being stable by 0.45 eV where it comes nearest. In that state, with one unpaired electron and 38% of the atoms' spin on two Zn, its 4 nearest Zn (at first 2.35 Å away) move by up to 0.4 Å outwards and 0.1 Å inwards. Stiff modes rule the phonons' mean energy, so the Huang–Rhys factor is a lower bound. By these energies so much of what the capture frees goes to phonons that it would hardly give light, so its peak and width are only for information. In our tests in GaN, this method's emission peaks were 0.15 to 0.9 eV too low.", "That near the conduction-band bottom, and at so high a charge, (0/−2) may not lie in the gap at all, given the error of the correction for the cell's size.", "With the Fermi level at the valence-band top, the formation energy is 10.60 eV at a charge of −3 and 14.21 eV at −4. By these runs those charges are never stable, and in a larger cell the defect may not keep them.", "With the Fermi level less than 0.29 eV above the valence-band top its energy is below zero, so it would form until it had pushed the Fermi level back.", "HSE06 often makes so wide a gap too narrow, by a few tenths of an eV or, in the widest, by over 2 eV, so levels may lie further from one edge or both than is given, and one just inside the true gap may be missed. The edges' error also passes into the formation energies of charged states, and of those with a shallow or localised carrier."]}, "run_times": {"this_property": ["Our DFT code, r²SCAN single point (12 atoms, 36 k-points): 8 s on 4 vCPUs (AMD EPYC 9R45).", "Our DFT code, HSE06 single point with band energies (12 atoms, 36 k-points, bands at 1 k-point): 87 s on 16 vCPUs (AMD EPYC).", "Our DFT code, r²SCAN single point with band energies (12 atoms, 80 k-points, bands at 4 k-points): 19 s on 4 vCPUs (Intel Xeon).", "Our DFT code, r²SCAN DFPT Γ-point phonons, permittivity and Born charges with their ground state (12 atoms, 4×4×4 k-mesh, 6×6×6 k-mesh for the density and further k-points of its own for the field's response): 2.6 min on 16 vCPUs (AMD EPYC).", "pydefect, finite-size charge corrections, 23 runs: 2 s each on 4 vCPUs, summing to 46 s.", "Its runs, timed or not, include those on the perfect crystal, and any on an element, but not those behind its hull of competing phases."]}}